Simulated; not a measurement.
{"step": "Ru(cyclo[CH2CHCHCHCHCH])(C6H6)* → Ru(C6H6)* + cyclo[CH2CHCHCHCHCH]*", "abbreviations": {"C6H6": "benzene, C6H6"}, "face": "RuAl(110)", "about": "Part of a network of reactions for the thermal atomic layer deposition of RuAl on itself. The slab was cut from the crystal at rev-vdW-DF2's lattice (a = 2.993 Å), and is 6.3 Å thick, with its lowest 50% of atoms held and Al and Ru outermost. In rev-vdW-DF2 its surface energy is 42% above that of the lowest face that was tried, (100), at chemical potentials midway between those of the film's equilibria with its two neighbouring solids. In rev-vdW-DF2's tests of this slab with Cl, CO and an adatom, a finer k-mesh than the energies' moved an energy of adsorption by up to 0.007 eV (0.4%), a wider cell (where the site was the same) by 0.01 eV (0.6%), and more held layers by 0.05 eV (2.7%), where the percentages are of those energies' mean size. The clean slab has no moment in rev-vdW-DF2, but r²SCAN+rVV10 has a magnetic state that is 1 meV an atom lower, which isn't used.", "method": "Plane-wave PAW DFT in our DFT code. rev-vdW-DF2 made the structures and vibrations, from starts that learned potentials proposed, and r²SCAN+rVV10, optB88-vdW and RPBE are single points on those structures. optB88-vdW is close kin to rev-vdW-DF2, so their agreement shows little, and RPBE has no dispersion, so it binds large fragments too weakly. A star marks what is adsorbed. Each fragment is alone in its cell on a clean face, where a film that grows is crowded and rough. Energies are electronic, with no zero-point energy unless they say so. The slab is Al56Ru56, with its lowest 56 atoms held, in a cell of 1.77 nm² by 25 Å, with a dipole correction. Its k-mesh is 2×2 shifted for structures and 3×3 shifted for energies, which are extrapolated from a Gaussian smearing of 0.2 eV. Each energy had a search for lower electronic states. rev-vdW-DF2's also tested for a magnet, and the other methods have spin only where it found one. Wavenumbers are with the slab held still, so by the reduced mass the stretch of a bond to one of its atoms is too low, by up to about half where that atom is much the lighter. Reactants and products are each at their lowest found, and apart, from runs that aren't among those timed here. Atoms count as bonded within 1.22 times the sum of their covalent radii plus 0.1 Å, and hollows of different stacking aren't told apart.", "search": "The learned potential PET-MAD began 32 scans, and refined the lowest, which it also tried at 24 other places. Another learned potential climbed from 32 copies of the lowest tops. DFT tried 2 of the lowest paths, and a lower one may exist. Moves between sites and conformers are taken to be faster than the step. One calculator jumped between all these structures, which is the likely cause of any warning on its trajectory's energy.", "known_errors": ["Against 15 barriers of small molecules on Ru, Rh, Ir and NiAl, derived from measurements (three are those of functionals that match molecular beams, one of them RPBE), the mean absolute error was 0.41 eV (46% of the mean size) in rev-vdW-DF2, 0.50 (55%) in r²SCAN+rVV10, 0.35 (39%) in optB88-vdW and 0.16 (18%) in RPBE. On average rev-vdW-DF2 put the 7 from the gas 0.56 eV (77%) too low, the 5 splittings on the surface 0.29 eV (31%) too low and the 3 recombinations 0.28 eV (22%) too high. In rev-vdW-DF2, 29 differences between them of over 0.2 eV (0.87 on average) were 58% off, and 86% had the right sign. So rev-vdW-DF2 missed our pass mark (0.2 eV and 25%, with differences under 50% off and 85% right in sign). RPBE met it. Trends between faces are barely tested. No measured case had a halogen, a precursor or a large ligand, or was on Mo or a silicide.", "In all 26 whole reactions that were checked against tabulated enthalpies (of metal halides, carbonyls and RuO₄), all four methods put the way from the gaseous precursor to the film too far uphill, by a mean 1.6 to 1.9 eV a molecule (47% to 57% of the mean size). Their spread doesn't show this error, and how it's shared among the steps is unknown.", "A random 162 steps were searched again on PET-MAD alone, about three times as hard and from another seed. In rev-vdW-DF2 its top was over 0.1 eV lower (about 14% of a typical barrier) in 24, and that much higher in 11. Only 10 of the lower ones were converged saddles that lead to the products, and those were at most 0.5 eV lower.", "As a test of the program alone, VASP made r²SCAN+rVV10 single points on the same structures for 1099 steps of smaller fragments without spin. Its barriers differed from our DFT code's by a mean 0.004 eV (0.6% of their mean size), and by at most 0.03."], "outcome": "The top is a saddle that was converged on DFT's forces, with a negative curvature along its mode. DFT relaxations from its two sides gave the structures before and after it. Those could stop at 0.05 eV/Å, so either may be a shelf and no true minimum.", "top_above_the_reactants_eV": {"rev-vdW-DF2": 0.47, "r²SCAN+rVV10": 0.6, "optB88-vdW": 0.39, "RPBE": 0.26, "range": "0.34 eV, 79% of their mean size (0.21 eV without RPBE)"}, "reaction_energy_eV": {"rev-vdW-DF2": -0.96, "r²SCAN+rVV10": -0.89, "optB88-vdW": -1.1, "RPBE": -1.55, "range": "0.66 eV, 59% of their mean size (0.21 eV without RPBE)", "signs": "agree"}, "rates": {"about": "By transition-state theory, at kT/h over the highest in free energy of the top and the two sides, with no tunnelling, diffusion or count of equivalent paths. Where two fragments meet, a constant is per site, and is to be multiplied by both coverages. The adsorbate's atoms vibrate harmonically on a rigid slab, with imaginary modes and those under 50 cm⁻¹ raised to that, which understates the entropy of what is loosely bound.", "°C": [200, 300, 400], "forward": {"rev-vdW-DF2_zero_point_change_to_the_top_eV": 0.03, "rev-vdW-DF2_prefactor_over_the_top_at_300_°C_per_s": "1.3e+13", "log10_rate_constant_per_s": {"rev-vdW-DF2": [7.7, 8.7, 9.4], "r²SCAN+rVV10": [6.4, 7.6, 8.4], "optB88-vdW": [8.7, 9.5, 10.0], "RPBE": [10.0, 10.5, 11.0], "range": [3.6, 2.9, 2.6], "range_without_RPBE": [2.3, 1.9, 1.6]}}, "backward": {"rev-vdW-DF2_zero_point_change_to_the_top_eV": -0.09, "rev-vdW-DF2_prefactor_over_the_top_at_300_°C_per_s": "2.2e+11", "log10_rate_constant_per_s": {"rev-vdW-DF2": [-2.9, -0.4, 1.3], "r²SCAN+rVV10": [-3.6, -1.0, 0.9], "optB88-vdW": [-3.5, -0.9, 0.9], "RPBE": [-7.0, -3.8, -1.6], "range": [4.1, 3.4, 2.9], "range_without_RPBE": [0.7, 0.6, 0.4]}}}, "in_rev-vdW-DF2": {"apart": {"Ru(cyclo[CH2CHCHCHCHCH])(C6H6)*": "Ru to 2 Al and 2 Ru; C to 1 Ru (×6); C to 1 Al and 1 Ru", "Ru(C6H6)*": "Ru to 2 Al and 2 Ru", "cyclo[CH2CHCHCHCHCH]*": "C to 1 Al and 1 Ru; C to 1 Ru (×4)"}, "along_the_path": {"before": {"eV_against_the_top_on_the_structures_mesh": -0.33, "parting_Ru1–C13_Å": 2.31, "bonded": "Ru to 2 Al and 2 Ru; C to 1 Ru (×7)"}, "top": {"eV_against_the_top_on_the_structures_mesh": 0.0, "parting_Ru1–C13_Å": 2.75, "bonded": "Ru to 1 Al and 2 Ru; C to 1 Al and 1 Ru; C to 1 Ru (×6)"}, "after": {"eV_against_the_top_on_the_structures_mesh": -0.6, "parting_Ru1–C13_Å": 4.0, "bonded": "Ru to 2 Al and 2 Ru; C to 1 Al and 1 Ru; C to 1 Ru (×6)"}}, "at_the_top": {"bonds_to_the_slab_Å": {"Ru1–Al(s)": [2.45], "Ru1–Ru(s)": [2.46, 2.94], "C2–Ru(s)": [2.28], "C2–Al(s)": [2.52], "C4–Ru(s)": [2.13], "C6–Ru(s)": [2.35], "C11–Ru(s)": [2.18], "C13–Ru(s)": [2.24], "C15–Ru(s)": [2.22], "C17–Ru(s)": [2.23]}, "own_bonds_Å": {"C2–C4": 1.43, "C4–C6": 1.43, "C6–C8": 1.53, "C8–C11": 1.51, "C2–C13": 1.49, "C11–C13": 1.44, "Ru1–H14": 1.93, "C15–C17": 1.43, "Ru1–C19": 2.31, "C17–C19": 1.48, "Ru1–C21": 2.24, "C19–C21": 1.42, "Ru1–C23": 2.17, "C21–C23": 1.42, "Ru1–C25": 2.19, "C15–C25": 1.48, "C23–C25": 1.44}, "bader_charge_e": -1.2, "bader_charges_e": {"Ru1": -0.08, "C2": -0.21, "C4": -0.09, "C6": -0.22, "C8": 0.03, "C11": -0.11, "C13": -0.21, "C15": -0.1, "C17": -0.12, "C19": -0.09, "C21": -0.09, "C23": -0.1, "C25": -0.09}, "work_function_eV": {"clean": 4.91, "with_it": 4.1}, "d_band_centre_of_the_bonded_atoms_when_clean_eV": -0.83, "largest_move_of_a_slab_atom_Å": 0.34, "wavenumbers_cm-1": "55i 61 93 99 121 131 156 159 183 235 246 303 317 322 364 371 419 459 469 512 545 552 583 586 595 770 786 796 807 813 822 832 849 867 879 888 896 907 918 942 953 960 984 1001 1023 1070 1071 1095 1106 1113 1116 1143 1223 1252 1278 1312 1318 1333 1354 1380 1397 1401 1411 1426 1429 2460 2836 2851 2981 2984 3009 3018 3024 3027 3042 3062 3073 3086", "structure_Å": "Ru1 0.00 0.00 1.91; C2 -3.68 -0.15 2.11; H3 -3.38 -1.17 2.37; C4 -5.05 0.22 2.35; H5 -5.78 -0.49 2.73; C6 -5.35 1.61 2.16; H7 -6.39 1.91 2.36; C8 -4.33 2.62 2.68; H9 -4.58 3.65 2.36; H10 -4.44 2.63 3.79; C11 -2.90 2.28 2.32; H12 -2.14 2.86 2.85; C13 -2.60 0.88 2.13; H14 -1.70 0.49 2.70; C15 2.85 -0.24 2.41; H16 3.84 -0.65 2.62; C17 2.66 1.17 2.34; H18 3.51 1.84 2.47; C19 1.34 1.67 2.80; H20 1.12 2.73 2.64; C21 0.63 0.98 3.83; H22 -0.11 1.49 4.45; C23 0.79 -0.43 3.89; H24 0.22 -1.04 4.58; C25 1.68 -1.00 2.90; H26 1.74 -2.09 2.87; Al(s) 0.08 1.32 -0.14; Ru(s) 2.44 0.31 0.30; Ru(s) -0.09 -1.48 -0.04; Al(s) -2.45 -0.54 -0.05; Ru(s) -4.87 0.35 0.23; Ru(s) -2.35 2.01 0.22"}}, "notes": ["Whatever has over nine atoms other than H is in a wider cell than the rest. Each energy is taken against its own cell's clean slab."], "doubts": ["Some of these results are doubtful; see the notes after them."], "notes_on_the_results": {"doubts": ["Ru(cyclo[CH2CHCHCHCHCH])(C6H6)* has a ring that lies on the slab, and holds its Ru by only one carbon, so it's well on the way to splitting."]}, "run_times": ["a search for a fragment's poses with the learned potential PET-MAD (138 atoms): 1,514 s on 16 vCPUs (AMD EPYC).", "a search for a step's saddles with the learned potential PET-MAD (138 atoms): 2,142 s on 16 vCPUs (AMD EPYC).", "rev-vdW-DF2 search for a saddle and its ends in our DFT code, with the learned potential PET-MAD choosing the steps (138 atoms): 2,862 s on 16 vCPUs (Intel Xeon).", "rev-vdW-DF2 relaxation of a slab in our DFT code (112 atoms): 59 s on 16 vCPUs (Intel Xeon).", "rev-vdW-DF2 single point on a slab in our DFT code, with a search for lower electronic states, 3 runs (112 to 138 atoms): 43 to 1,091 s each on 16 vCPUs (AMD EPYC, Intel Xeon).", "r²SCAN+rVV10 single point on a slab in our DFT code, with a search for lower electronic states, 2 runs (112 to 138 atoms): 177 to 341 s each on 16 vCPUs (AMD EPYC, Intel Xeon).", "optB88-vdW single point on a slab in our DFT code, with a search for lower electronic states, 2 runs (112 to 138 atoms): 129 to 302 s each on 16 vCPUs (AMD EPYC, Intel Xeon).", "RPBE single point on a slab in our DFT code, with a search for lower electronic states, 2 runs (112 to 138 atoms): 62 to 69 s each on 16 vCPUs (AMD EPYC).", "searches for saddles and their ends with a learned potential, and not DFT (138 atoms): 36 s on one shared H100.", "rev-vdW-DF2 force constants of an adsorbate by finite differences in our DFT code, 5 runs (138 atoms): 769 to 1,013 s each on 16 vCPUs (AMD EPYC)."]}